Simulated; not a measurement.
{"formula": "Ca3Y3MnSe8", "space_group": "R-3m", "property": "relaxed structure and formation energy", "method": {"name": "r²SCAN+rVV10", "program": "dft"}, "notes": ["A learned potential took the relaxation's first steps, and DFT finished it. No distortion of lower symmetry was looked for, except any that an order of spins or orbitals brings, so the crystal may be unstable against one.", "The hull is built from a list of measured and predicted phases of these elements, in the same method. Most of those were relaxed by a learned potential and then loosely by DFT, which in a few left the potential's cell as it was.", "In our tests the cohesive energies of 22 transition metals missed by 0.4 eV per atom on average, and a compound carries its elements' errors in proportion.", "The states at the Fermi level are averaged over about 0.1 eV.", "A label such as Se1 counts that element's sites, in the structure's order.", "Our list of phases has no other structure of this formula, so none was compared.", "Without a U, r²SCAN+rVV10 can turn an insulating sulfide or selenide with moments into a metal, as r²SCAN did GaV₄S₈ in our tests, though most such metals had no gap in HSE06 either.", "r²SCAN+rVV10 can give a metal moments that are too large, or that the real one lacks, and can choose the wrong order."], "caution": "Some of these results are doubtful; see the notes after them.", "structure": {"cell": {"a": 8.115, "c": 20.236}, "sites": [["Ca", "9d", 0.5, 0, 0.5], ["Y", "9e", 0.5, 0, 0], ["Mn", "3a", 0, 0, 0], ["Se", "6c", 0, 0, 0.2515], ["Se", "18h", 0.1628, 0.8372, 0.0785]], "relaxed_in": "r²SCAN+rVV10", "before_relaxation": {"source": "a calculated one from the Alexandria database", "space_group": "R-3m", "cell": {"a": 8.173, "c": 20.472}, "sites": [["Ca", "9d", 0.5, 0, 0.5], ["Y", "9e", 0.5, 0, 0], ["Mn", "3a", 0, 0, 0], ["Se", "6c", 0, 0, 0.2517], ["Se", "18h", 0.1621, 0.8379, 0.0779]]}}, "values": {"formation_energy_eV_per_atom": -2.039, "energy_above_hull_meV_per_atom": 55, "cohesive_energy_eV_per_atom": 5.02, "band_gap_eV": 0.0, "states_at_fermi_level_per_eV_per_atom": 0.2, "unenhanced_sommerfeld_coefficient_mJ_per_K2_per_mol_of_atoms": 0.48, "density_g_per_cm3": 4.63, "volume_Å3_per_atom": 25.64, "magnetic_order": "antiferromagnetic", "kind_of_order_is_decided_in_this_method": false, "net_moment_μB_per_formula_unit": 0.0, "dimensions_of_bonding": 3, "is_polar": false, "nearest_neighbours_Å": {"Mn–Se": 2.79, "Y–Se": 2.85, "Ca–Se": 2.9}, "neighbours": {"Ca": "6 Se (2 at 2.90 and 4 at 2.92 Å) [CaSe₆ octahedron, angles 85 to 95°]", "Y": "6 Se (4 at 2.85 and 2 at 2.87 Å) [YSe₆ octahedron, angles 87 to 93°]", "Mn": "6 Se at 2.79 Å [MnSe₆ octahedron]", "Se1": "3 Y at 2.87 Å and 3 Ca at 2.90 Å", "Se2": "1 Mn at 2.79 Å, 2 Y at 2.85 Å and 2 Ca at 2.92 Å"}, "lowest_mixture_of_other_formulas": [{"formula": "CaY2Se4", "space_group": "Pnma", "share_of_atoms": 0.7, "formation_energy_eV_per_atom": -2.236, "structure_is_by_analogy": true}, {"formula": "CaSe", "space_group": "Fm-3m", "share_of_atoms": 0.2, "formation_energy_eV_per_atom": -2.337, "structure_is_from": "the Materials Project"}, {"formula": "MnSe", "space_group": "P6_3/mmc", "share_of_atoms": 0.067, "formation_energy_eV_per_atom": -0.93, "structure_is_from": "the Materials Project"}, {"formula": "Mn", "share_of_atoms": 0.033}], "energy_above_that_mixture_meV_per_atom": 55}, "notes_on_the_results": {"notes": ["Through its 6 Se, Ca shares edges with 4 Ca, 4 Y and 2 Mn, and corners with 6 Y. Through its 6 Se, Y shares edges with 4 Ca, 4 Y and 2 Mn, and corners with 6 Ca. Through its 6 Se, Mn shares edges with 6 Ca and 6 Y.", "The formation energy is relative to fcc Ca, hcp Y (ferromagnetic in r²SCAN+rVV10, unlike the real metal; the moments lower that metal by about 40 meV per Y atom), antiferromagnetic δ-Mn (lower in r²SCAN+rVV10 than its usual form) and trigonal Se.", "The magnetic order is undecided, since the lowest states are too close to rank with confidence. The spins lie 8.1 Å or more apart and hardly couple, so they would be paramagnetic at all but the lowest temperatures.", "Its Fermi level lies about 0.5 eV above a gap of about 0.8 eV, with 2 electrons between them for every 30 atoms."], "on_the_method": {"known_error": "On compounds with a large volume per atom in our tests, it missed measured formation enthalpies by 0.06 eV per atom and volumes by 1.7% on average. Its competing phases and elements may have used any of our builds. Put on one zero, their energies agreed within 0.13 meV per atom in nine of ten, but about one magnetic run in fifty ended in another state."}}, "run_times": {"relaxation_and_ground_state": ["The learned potential PET-OMat, first guess at the structure, which DFT may not use (15 atoms): 10 s on 4 vCPUs (AMD EPYC).", "r²SCAN+rVV10 single point, 2 runs (15 atoms, spin-polarised): 14 s (4×4×4 k-mesh, light settings) and 32 s (3×3×3 k-mesh) on 4 vCPUs (Intel Xeon).", "r²SCAN+rVV10 single point, 12 runs (spin-polarised): from 8 s (15 atoms, 128 k-points, light settings) to 44 s (30 atoms, 64 k-points, light settings) on 16 vCPUs, summing to 4.8 min.", "r²SCAN+rVV10 relaxation (15 atoms, 5×5×5 k-mesh, spin-polarised, 5 steps): 26 s on 16 vCPUs (Intel Xeon).", "r²SCAN+rVV10 single point with band energies (30 atoms, 108 k-points, bands at 35 k-points, spin-polarised): 81 s on 16 vCPUs (Intel Xeon).", "Together these used 1.8 vCPU-hours."]}}